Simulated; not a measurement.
{"formula": "SrPt6B4", "space_group": "P-3m1", "property": "Bader charges", "method": {"name": "r²SCAN, with Bader's analysis of the density", "program": "our DFT code", "known_error": "In our tests on over 100 crystals, our DFT code's and VASP's mean charges of an element differed by 0.01 e in the median, and by about 0.3 e at most, in perchlorates, where our DFT code's match a calculation with all the electrons."}, "notes": ["A Bader charge is not an oxidation state: in a salt it's usually smaller, and in an alloy it also counts how the atoms share the space.", "Our own script averages the atoms' charges, and gives any maximum of the density on a bond between two like atoms of a non-metal or metalloid to those atoms.", "Electrons between the atoms, as in an electride, count as an atom's unless the density has a maximum there.", "The values leave out spin–orbit coupling."], "structure": {"cell": {"a": 6.152, "c": 5.277}, "sites": [["Sr", "1a", 0, 0, 0], ["Pt", "6i", 0.4822, 0.5178, 0.2509], ["B", "2d", "1/3", "2/3", 0.573], ["B", "2d", "1/3", "2/3", 0.9248]], "relaxed_in": "r²SCAN", "starting_structure": "a calculated one from the Materials Project"}, "values": {"mean_charges_e": {"Sr": 1.55, "Pt": -0.43, "B": 0.26}, "mean_basin_volumes_Å3": {"Sr": 19.6, "Pt": 21.0, "B": 6.8}}, "ground_state": {"method": "r²SCAN", "program": "our DFT code", "energy_above_hull_meV_per_atom": 35, "magnetic_order": "none"}, "run_times": {"this_property": ["Our DFT code, r²SCAN single point with Bader charges (11 atoms, 640 k-points): 35 s on 4 vCPUs (AMD EPYC)."]}}